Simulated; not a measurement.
{"material": "amorphous Ta₅₇Bi₄₃ oxide", "nominal_atomic_percent": {"Bi": 14.01, "O": 67.43, "Ta": 18.57}, "how_its_cells_were_made": "The learned potential PET-MAD-S 1.6 cooled 6 melts of about 98 atoms (starting temperature 4200 to 4500 K) at 92 to 99 K/ps, with its pressure corrected to DFT's, to 45% of their starting temperature, and then to 300 K in a few ps. VASP, in r²SCAN+rVV10 without spin, then relaxed each glass's atoms and volume at 0 K. Springs kept the hot anions from pairing. So fast a quench leaves more disorder than a real glass has, and the composition may really crystallise or unmix.", "cell": "Number 1 of 6. One cell's values scatter about the glass's.", "atoms_in_the_cell": {"Bi": 14, "O": 66, "Ta": 18}, "structure": {"method": "A learned potential's quench, last relaxed in r²SCAN+rVV10 by our DFT code.", "cubic_cell_side_angstrom": 11.341, "positions_angstrom": {"Bi": [[5.32, 0.84, 10.76], [8.71, 8.2, 7.83], [9.06, 2.59, 3.31], [11.22, 7.83, 10.38], [7.01, 3.14, 8.35], [0.91, 3.59, 5.23], [9.73, 1.38, 10.14], [3.36, 8.6, 8.99], [4.62, 9.17, 1.21], [6.54, 6.75, 10.32], [10.02, 10.06, 3.21], [6.4, 4.97, 2.8], [6.46, 11.26, 3.22], [9.63, 6.08, 4.85]], "O": [[2.04, 6.94, 8.6], [2.72, 1.2, 9.7], [9.71, 3.57, 1.35], [10.3, 4.8, 6.41], [0.93, 1.2, 7.56], [5.2, 3.17, 3.16], [7.87, 10.07, 7.07], [10.78, 9.06, 8.63], [0.29, 5.28, 4.11], [6.61, 7.23, 7.98], [1.2, 5.46, 10.8], [0.21, 11.25, 9.93], [4.17, 0.03, 3.05], [4.35, 5.04, 1.42], [5.74, 10.91, 5.37], [1.75, 9.06, 10.49], [4.91, 9.45, 7.13], [3.57, 4.93, 9.93], [2.89, 1.13, 5.75], [10.23, 0.56, 1.99], [8.53, 11.09, 10.78], [3.95, 2.17, 0.86], [6.0, 10.93, 0.98], [8.21, 8.24, 9.95], [6.28, 10.72, 9.3], [10.68, 10.55, 6.23], [8.59, 11.08, 4.54], [6.49, 8.44, 0.51], [1.67, 0.01, 1.05], [11.02, 5.88, 1.65], [7.55, 6.98, 5.4], [8.13, 9.91, 2.17], [9.75, 0.41, 8.2], [2.91, 4.11, 4.25], [11.22, 2.71, 3.32], [2.71, 6.78, 3.94], [3.91, 10.43, 10.74], [2.06, 7.18, 1.33], [7.19, 3.4, 1.58], [7.68, 5.82, 0.68], [8.5, 4.58, 3.89], [7.25, 4.65, 6.89], [2.32, 1.93, 3.06], [5.67, 9.22, 3.45], [0.05, 7.99, 3.49], [9.15, 3.07, 8.32], [9.68, 2.01, 5.52], [4.04, 7.34, 11.01], [5.34, 5.06, 4.96], [4.75, 7.39, 5.5], [0.91, 11.24, 3.59], [1.95, 5.32, 6.33], [9.97, 6.38, 8.72], [1.96, 4.49, 1.63], [2.1, 10.34, 8.2], [4.24, 5.66, 7.25], [7.35, 1.18, 6.96], [9.97, 8.91, 0.55], [3.09, 3.23, 7.7], [0.8, 4.28, 8.45], [7.47, 4.79, 9.72], [10.14, 4.32, 10.46], [7.74, 2.37, 10.55], [4.7, 0.9, 7.79], [2.97, 9.73, 4.88], [0.65, 2.45, 0.58]], "Ta": [[1.05, 6.64, 2.88], [3.01, 5.83, 0.27], [9.04, 0.46, 6.28], [0.13, 4.36, 0.64], [6.14, 10.94, 7.48], [6.27, 6.15, 6.43], [2.71, 0.21, 4.15], [0.61, 1.33, 2.12], [0.17, 10.77, 7.92], [1.97, 11.02, 10.61], [2.85, 1.43, 7.75], [4.73, 9.25, 5.17], [10.31, 4.61, 8.34], [2.61, 5.14, 8.28], [8.2, 9.5, 0.27], [3.51, 5.65, 5.22], [8.23, 4.08, 0.12], [3.6, 3.26, 2.26]]}}, "density": {"method": "The volume that VASP's r²SCAN+rVV10 gave after the learned potential's quench.", "known_error": "It was 4% from the measured density (root mean square) in 45 oxide glasses and dense films.", "g_per_cm3": 8.24}, "thermal_conductivity": {"method": "Calculated by the harmonic theory of Allen and Feldman, in r²SCAN+rVV10 without spin, by our plane-wave PAW DFT code. That relaxed the cell's atoms again at its volume, to 0.003 eV/Å, and found its force constants by perturbation theory, at 500 eV and Γ. They were interpolated to 4×4×4 wavevectors, with the long-ranged forces of the Born charges. A mode's diffusivity sums its couplings to the others by the heat flux, and we gave that sum's delta function a Gaussian's standard deviation of 0.98 meV, which is four spacings of the lower half of the modes. The modes have Bose–Einstein statistics, and the structure is frozen at every temperature. Anharmonicity, the long free paths of sound waves, any electrons' heat and a film's interfaces are left out.", "known_error": "It usually reads low, and it failed its check on films. For about 55 bulk oxide glasses at room temperature, it gave a median 0.8 of the measured value, and 0.65 to 1.1 for eight in ten. About a quarter of those were measured as diffusivities, which we multiplied by our own heat capacities. For 19 oxide and nitride films the median was 0.8 too, but that range was 0.5 to 1.6, and it predicted the changes between one laboratory's films no better than assuming none. In–Zn and In–Ga–Zn oxides read 0.45 to 0.75, and no oxide of Hf or Zr could be checked. Other temperatures are nearly unchecked, and the cold values can be much lower still, as Si₃N₄'s was at 100 K.", "at_300_k_w_per_m_k": 0.613, "along_x_y_and_z_at_300_k_w_per_m_k": [0.661, 0.529, 0.649], "by_temperature_w_per_m_k": {"100 K": 0.316, "150 K": 0.424, "200 K": 0.507, "250 K": 0.568, "300 K": 0.613, "400 K": 0.67, "500 K": 0.703, "600 K": 0.722}}, "dielectric_response": {"method": "Perturbation theory in r²SCAN+rVV10 by our DFT code, on a shifted 2×2×2 mesh, with the ions' part from the harmonic modes at Γ. One soft mode can dominate that part in a cell.", "known_error": "These weren't themselves checked against measurements. In 356 oxide cells both constants were a median 2% above those of a method in VASP, whose static constant erred by about 25% against measured oxides. That one was 1.6 to 1.8 times too high for five of nine films with much La or Zr, and only 0.4 to 0.6 of the four highest measured constants, those of Nb₂O₅, SrTa₂O₆, LaLuO₃ and a bismuth borate.", "electronic_dielectric_constant": 4.72, "static_dielectric_constant": 28.3, "mean_born_charges_e": {"Bi": 4.43, "O": -2.59, "Ta": 6.03}}, "run_times": ["r²SCAN+rVV10 relaxation, perturbation theory with a field and Allen–Feldman sums in our DFT code (98 atoms): 570 s on 16 vCPUs (AMD EPYC)."]}